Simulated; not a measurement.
{"series": "Core levels after adsorption of AlEt3 on hydroxylated HfO₂", "what_changes": "its form and face", "about": "These values are gathered from the members' own records, and the series may have further members that aren't given here. A pair of members is compared in the methods that have both. The methods disagree on it if two put it in opposite orders, each by more than any stated margin, and it's otherwise too close to tell if one is within that margin. Signs are counted likewise. A percentage is null where the mean size is within the margin. Agreement between methods doesn't show that they're right.", "quantities": [{"quantity": "Al 2p3/2 binding energy from the clean face's vacuum level, in eV", "methods_and_checks": ["Plane-wave PAW DFT in VASP 6.6.1, as the difference of total energies with and without a core hole, corrected on a surface for the hole's periodic images. Each functional takes the same structure, which r²SCAN+rVV10 in our DFT code relaxed, mostly from a learned potential's proposal. Each element's binding energies are tied to one measured line, so the functionals' agreement on their size shows little, and it's their changes between members that test them. The runs have a frozen core, and on our test molecules r²SCAN's 2p shifts of Al, Si, P and S were on average 6 to 7% larger than all-electron PySCF's, by up to 0.6 eV, and some metals' were off by as large a share or more. A small shift whose initial- and final-state parts nearly cancel can be off by a larger one. A member with unlike atoms of an element gives the sort that its note names. Unless the quantity names an element, that atom can be of another element from one member to the next, as the one that binds comes first. Outside metals each face has its own zero, its vacuum level, so a change of binding energy between faces includes that of their potentials, and spectra wouldn't show it as it stands. Members can differ in their site and coverage, and their own records have the known errors."], "members": [{"member": "hydroxylated monoclinic HfO₂(-111), with 2.3 terminal OH and 2.3 bridging OH per nm²", "note": "2p3/2 of Al in AlEt3, bonded to 3 C, and to O of the surface; its sort is unchecked against measurements", "r²SCAN": 77.33, "HSE06": 77.27, "PBEsol": 77.24}, {"member": "amorphous HfO₂ with 6.7 OH per nm²", "note": "2p3/2 of Al in AlEt3, bonded to 3 C, and to O of the surface; its sort is unchecked against measurements", "r²SCAN": 76.24, "HSE06": 76.18, "PBEsol": 76.16}], "agreement": {"margin": 0.1, "all methods": {"on_each_member's_sign": {"agree": 2, "disagree": 0}, "on_each_pair's_order": {"agree": 1, "disagree": 0}}, "HSE06 against r²SCAN": {"on_each_member's_sign": {"agree": 2, "disagree": 0}, "on_each_pair's_order": {"agree": 1, "disagree": 0}, "mean_difference": -0.06, "mean_absolute_difference_as_percent_of_the_mean_size": 0.1, "mean_absolute_difference_in_changes_between_members_as_percent_of_their_mean_size": 0.0}, "PBEsol against r²SCAN": {"on_each_member's_sign": {"agree": 2, "disagree": 0}, "on_each_pair's_order": {"agree": 1, "disagree": 0}, "mean_difference": -0.085, "mean_absolute_difference_as_percent_of_the_mean_size": 0.1, "mean_absolute_difference_in_changes_between_members_as_percent_of_their_mean_size": 0.9}}}, {"quantity": "shift from free AlEt3's Al bonded to 3 C, in eV", "methods_and_checks": ["Plane-wave PAW DFT in VASP 6.6.1, as the difference of total energies with and without a core hole, corrected on a surface for the hole's periodic images. Each functional takes the same structure, which r²SCAN+rVV10 in our DFT code relaxed, mostly from a learned potential's proposal. Each element's binding energies are tied to one measured line, so the functionals' agreement on their size shows little, and it's their changes between members that test them. The runs have a frozen core, and on our test molecules r²SCAN's 2p shifts of Al, Si, P and S were on average 6 to 7% larger than all-electron PySCF's, by up to 0.6 eV, and some metals' were off by as large a share or more. A small shift whose initial- and final-state parts nearly cancel can be off by a larger one. A member with unlike atoms of an element gives the sort that its note names. Unless the quantity names an element, that atom can be of another element from one member to the next, as the one that binds comes first. Outside metals each face has its own zero, its vacuum level, so a change of binding energy between faces includes that of their potentials, and spectra wouldn't show it as it stands. Members can differ in their site and coverage, and their own records have the known errors."], "members": [{"member": "hydroxylated monoclinic HfO₂(-111), with 2.3 terminal OH and 2.3 bridging OH per nm²", "note": "2p3/2 of Al in AlEt3, bonded to 3 C, and to O of the surface; counted from free AlEt3's Al bonded to 3 C; its sort is unchecked against measurements", "r²SCAN": -1.57, "HSE06": -1.6, "PBEsol": -1.64}, {"member": "amorphous HfO₂ with 6.7 OH per nm²", "note": "2p3/2 of Al in AlEt3, bonded to 3 C, and to O of the surface; counted from free AlEt3's Al bonded to 3 C; its sort is unchecked against measurements", "r²SCAN": -2.67, "HSE06": -2.7, "PBEsol": -2.72}], "agreement": {"margin": 0.1, "all methods": {"on_each_member's_sign": {"agree": 2, "disagree": 0}, "on_each_pair's_order": {"agree": 1, "disagree": 0}}, "HSE06 against r²SCAN": {"on_each_member's_sign": {"agree": 2, "disagree": 0}, "on_each_pair's_order": {"agree": 1, "disagree": 0}, "mean_difference": -0.03, "mean_absolute_difference_as_percent_of_the_mean_size": 1.4, "mean_absolute_difference_in_changes_between_members_as_percent_of_their_mean_size": 0.0}, "PBEsol against r²SCAN": {"on_each_member's_sign": {"agree": 2, "disagree": 0}, "on_each_pair's_order": {"agree": 1, "disagree": 0}, "mean_difference": -0.06, "mean_absolute_difference_as_percent_of_the_mean_size": 2.8, "mean_absolute_difference_in_changes_between_members_as_percent_of_their_mean_size": 1.8}}}, {"quantity": "C 1s binding energy from the clean face's vacuum level, in eV", "methods_and_checks": ["Plane-wave PAW DFT in VASP 6.6.1, as the difference of total energies with and without a core hole, corrected on a surface for the hole's periodic images. Each functional takes the same structure, which r²SCAN+rVV10 in our DFT code relaxed, mostly from a learned potential's proposal. Each element's binding energies are tied to one measured line, so the functionals' agreement on their size shows little, and it's their changes between members that test them. The runs have a frozen core, and on our test molecules r²SCAN's 2p shifts of Al, Si, P and S were on average 6 to 7% larger than all-electron PySCF's, by up to 0.6 eV, and some metals' were off by as large a share or more. A small shift whose initial- and final-state parts nearly cancel can be off by a larger one. A member with unlike atoms of an element gives the sort that its note names. Unless the quantity names an element, that atom can be of another element from one member to the next, as the one that binds comes first. Outside metals each face has its own zero, its vacuum level, so a change of binding energy between faces includes that of their potentials, and spectra wouldn't show it as it stands. Members can differ in their site and coverage, and their own records have the known errors."], "members": [{"member": "hydroxylated monoclinic HfO₂(-111), with 2.3 terminal OH and 2.3 bridging OH per nm²", "note": "1s of C in AlEt3, bonded to 2 H, C and Al, and to Hf of the surface; its sort is unchecked against measurements", "r²SCAN": 288.67, "HSE06": 288.72, "PBEsol": 288.76}, {"member": "amorphous HfO₂ with 6.7 OH per nm²", "note": "1s of C in AlEt3, bonded to 2 H, C and Al; its sort is unchecked against measurements", "r²SCAN": 287.45, "HSE06": 287.49, "PBEsol": 287.56}], "agreement": {"margin": 0.1, "all methods": {"on_each_member's_sign": {"agree": 2, "disagree": 0}, "on_each_pair's_order": {"agree": 1, "disagree": 0}}, "HSE06 against r²SCAN": {"on_each_member's_sign": {"agree": 2, "disagree": 0}, "on_each_pair's_order": {"agree": 1, "disagree": 0}, "mean_difference": 0.045, "mean_absolute_difference_as_percent_of_the_mean_size": 0.0, "mean_absolute_difference_in_changes_between_members_as_percent_of_their_mean_size": 0.8}, "PBEsol against r²SCAN": {"on_each_member's_sign": {"agree": 2, "disagree": 0}, "on_each_pair's_order": {"agree": 1, "disagree": 0}, "mean_difference": 0.1, "mean_absolute_difference_as_percent_of_the_mean_size": 0.0, "mean_absolute_difference_in_changes_between_members_as_percent_of_their_mean_size": 1.6}}}, {"quantity": "shift from free AlEt3's C bonded to 2 H, C and Al, in eV", "methods_and_checks": ["Plane-wave PAW DFT in VASP 6.6.1, as the difference of total energies with and without a core hole, corrected on a surface for the hole's periodic images. Each functional takes the same structure, which r²SCAN+rVV10 in our DFT code relaxed, mostly from a learned potential's proposal. Each element's binding energies are tied to one measured line, so the functionals' agreement on their size shows little, and it's their changes between members that test them. The runs have a frozen core, and on our test molecules r²SCAN's 2p shifts of Al, Si, P and S were on average 6 to 7% larger than all-electron PySCF's, by up to 0.6 eV, and some metals' were off by as large a share or more. A small shift whose initial- and final-state parts nearly cancel can be off by a larger one. A member with unlike atoms of an element gives the sort that its note names. Unless the quantity names an element, that atom can be of another element from one member to the next, as the one that binds comes first. Outside metals each face has its own zero, its vacuum level, so a change of binding energy between faces includes that of their potentials, and spectra wouldn't show it as it stands. Members can differ in their site and coverage, and their own records have the known errors."], "members": [{"member": "hydroxylated monoclinic HfO₂(-111), with 2.3 terminal OH and 2.3 bridging OH per nm²", "note": "1s of C in AlEt3, bonded to 2 H, C and Al, and to Hf of the surface; counted from free AlEt3's C bonded to 2 H, C and Al; its sort is unchecked against measurements", "r²SCAN": -0.69, "HSE06": -0.68, "PBEsol": -0.72}, {"member": "amorphous HfO₂ with 6.7 OH per nm²", "note": "1s of C in AlEt3, bonded to 2 H, C and Al; counted from free AlEt3's C bonded to 2 H, C and Al; its sort is unchecked against measurements", "r²SCAN": -1.91, "HSE06": -1.91, "PBEsol": -1.92}], "agreement": {"margin": 0.1, "all methods": {"on_each_member's_sign": {"agree": 2, "disagree": 0}, "on_each_pair's_order": {"agree": 1, "disagree": 0}}, "HSE06 against r²SCAN": {"on_each_member's_sign": {"agree": 2, "disagree": 0}, "on_each_pair's_order": {"agree": 1, "disagree": 0}, "mean_difference": 0.005, "mean_absolute_difference_as_percent_of_the_mean_size": 0.4, "mean_absolute_difference_in_changes_between_members_as_percent_of_their_mean_size": 0.8}, "PBEsol against r²SCAN": {"on_each_member's_sign": {"agree": 2, "disagree": 0}, "on_each_pair's_order": {"agree": 1, "disagree": 0}, "mean_difference": -0.02, "mean_absolute_difference_as_percent_of_the_mean_size": 1.5, "mean_absolute_difference_in_changes_between_members_as_percent_of_their_mean_size": 1.6}}}, {"quantity": "shift from free AlEt3's C bonded to 3 H and C, in eV", "methods_and_checks": ["Plane-wave PAW DFT in VASP 6.6.1, as the difference of total energies with and without a core hole, corrected on a surface for the hole's periodic images. Each functional takes the same structure, which r²SCAN+rVV10 in our DFT code relaxed, mostly from a learned potential's proposal. Each element's binding energies are tied to one measured line, so the functionals' agreement on their size shows little, and it's their changes between members that test them. The runs have a frozen core, and on our test molecules r²SCAN's 2p shifts of Al, Si, P and S were on average 6 to 7% larger than all-electron PySCF's, by up to 0.6 eV, and some metals' were off by as large a share or more. A small shift whose initial- and final-state parts nearly cancel can be off by a larger one. A member with unlike atoms of an element gives the sort that its note names. Unless the quantity names an element, that atom can be of another element from one member to the next, as the one that binds comes first. Outside metals each face has its own zero, its vacuum level, so a change of binding energy between faces includes that of their potentials, and spectra wouldn't show it as it stands. Members can differ in their site and coverage, and their own records have the known errors."], "members": [{"member": "hydroxylated monoclinic HfO₂(-111), with 2.3 terminal OH and 2.3 bridging OH per nm²", "note": "1s of C in AlEt3, bonded to 3 H and C; counted from free AlEt3's C bonded to 3 H and C; its sort is unchecked against measurements", "r²SCAN": -1.06, "HSE06": -1.05, "PBEsol": -1.07}, {"member": "amorphous HfO₂ with 6.7 OH per nm²", "note": "1s of C in AlEt3, bonded to 3 H and C; counted from free AlEt3's C bonded to 3 H and C; its sort is unchecked against measurements", "r²SCAN": -1.63, "HSE06": -1.62, "PBEsol": -1.65}], "agreement": {"margin": 0.1, "all methods": {"on_each_member's_sign": {"agree": 2, "disagree": 0}, "on_each_pair's_order": {"agree": 1, "disagree": 0}}, "HSE06 against r²SCAN": {"on_each_member's_sign": {"agree": 2, "disagree": 0}, "on_each_pair's_order": {"agree": 1, "disagree": 0}, "mean_difference": 0.01, "mean_absolute_difference_as_percent_of_the_mean_size": 0.7, "mean_absolute_difference_in_changes_between_members_as_percent_of_their_mean_size": 0.0}, "PBEsol against r²SCAN": {"on_each_member's_sign": {"agree": 2, "disagree": 0}, "on_each_pair's_order": {"agree": 1, "disagree": 0}, "mean_difference": -0.015, "mean_absolute_difference_as_percent_of_the_mean_size": 1.1, "mean_absolute_difference_in_changes_between_members_as_percent_of_their_mean_size": 1.8}}}, {"quantity": "shift from the substrate's own line, of a surface atom that the species has changed, in eV", "methods_and_checks": ["Plane-wave PAW DFT in VASP 6.6.1, as the difference of total energies with and without a core hole, corrected on a surface for the hole's periodic images. Each functional takes the same structure, which r²SCAN+rVV10 in our DFT code relaxed, mostly from a learned potential's proposal. Each element's binding energies are tied to one measured line, so the functionals' agreement on their size shows little, and it's their changes between members that test them. The runs have a frozen core, and on our test molecules r²SCAN's 2p shifts of Al, Si, P and S were on average 6 to 7% larger than all-electron PySCF's, by up to 0.6 eV, and some metals' were off by as large a share or more. A small shift whose initial- and final-state parts nearly cancel can be off by a larger one. A member with unlike atoms of an element gives the sort that its note names. Unless the quantity names an element, that atom can be of another element from one member to the next, as the one that binds comes first. Outside metals each face has its own zero, its vacuum level, so a change of binding energy between faces includes that of their potentials, and spectra wouldn't show it as it stands. Members can differ in their site and coverage, and their own records have the known errors."], "members": [{"member": "hydroxylated monoclinic HfO₂(-111), with 2.3 terminal OH and 2.3 bridging OH per nm²", "note": "4f7/2 of surface Hf bonded to 6 O, and to C of the species; its sort is unchecked against measurements", "r²SCAN": 0.03, "HSE06": 0.05, "PBEsol": 0.0}, {"member": "amorphous HfO₂ with 6.7 OH per nm²", "note": "1s of surface O bonded to H and Hf, and to Al of the species; its sort is unchecked against measurements", "r²SCAN": 1.65, "HSE06": 1.61, "PBEsol": 1.45}], "agreement": {"margin": 0.1, "all methods": {"on_each_member's_sign": {"agree": 1, "disagree": 0, "too_close_to_tell": 1}, "on_each_pair's_order": {"agree": 1, "disagree": 0}}, "HSE06 against r²SCAN": {"on_each_member's_sign": {"agree": 1, "disagree": 0, "too_close_to_tell": 1}, "on_each_pair's_order": {"agree": 1, "disagree": 0}, "mean_difference": -0.01, "mean_absolute_difference_as_percent_of_the_mean_size": 3.6, "mean_absolute_difference_in_changes_between_members_as_percent_of_their_mean_size": 3.7}, "PBEsol against r²SCAN": {"on_each_member's_sign": {"agree": 1, "disagree": 0, "too_close_to_tell": 1}, "on_each_pair's_order": {"agree": 1, "disagree": 0}, "mean_difference": -0.115, "mean_absolute_difference_as_percent_of_the_mean_size": 13.7, "mean_absolute_difference_in_changes_between_members_as_percent_of_their_mean_size": 10.5}}}]}